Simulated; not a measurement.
{"reaction": "Sb(NHMe)3 → Sb(NHMe)2 + NHMe", "what": "Loss of NHMe from tris(methylamido)antimony as a radical, in the gas", "ligands": {"NHMe": "methylamido"}, "about": "Each species is calculated as one uncharged molecule in vacuum, in its lowest form found, whatever its form in a real solid, liquid or vapour. Molecules are chosen to fill series, and some have never been made.", "series": ["Loss of NHMe from M(NHMe)3 as a radical, in the gas", "Loss of X from SbX3 as a radical, in the gas", "Loss of NHMe from Sb(NHMe)Z2 as a radical, in the gas"], "method": {"program": "The DFT code, in Gaussian basis sets, with all electrons and scalar relativity (X2C).", "structures": "Shapes, conformers and spins were searched with the learned potential OrbMol-v2. The lowest few of each spin were then relaxed in PBE0-D3(BJ), which also gave the harmonic vibrations. That used x2c-TZVPPall on C and H, and the energies' basis on other atoms.", "energies": "Single points on those structures, each with a search for lower electronic states, in x2c-TZVPPall (quadruple zeta from K on) with added diffuse functions, and with no counterpoise correction. Open shells are unrestricted, and so is a singlet where that lowers it. Each species has the spin that is lowest in ωB97M-V, which is the main method. ωB97M(2) is a double hybrid.", "CCSD(T)": "On restricted Hartree–Fock orbitals, in x2c-TZVPPall, plus MP2's change on going to x2c-QZVPPall with added diffuse functions. Hf to Hg instead have cc-pwCVTZ-PP and cc-pwCVQZ-PP, with core potentials. The valence is correlated, with any shells just under it, and the rest is frozen. It isn't extrapolated to a complete basis.", "thermal_terms": "An ideal gas at 1 bar, of rigid rotors with PBE0-D3(BJ)'s unscaled harmonic vibrations. The entropy of modes under about 100 cm⁻¹ is damped by Grimme's formula. Only one conformer counts, so entropies and free energies of floppy molecules are rough. All the methods share these terms, and the spin–orbit shift.", "charges_and_bond_orders": "Intrinsic charges and spin populations come from the DFT code's own form of intrinsic atomic orbitals, and bond orders are Wiberg–Mayer indices in similar orbitals.", "spin_orbit_coupling": "Its shift is that of self-consistent two-component PBE0, in a triple-zeta basis with spin–orbit core potentials on heavy atoms. A light degenerate radical has its first-order lowering instead, and a free F, Cl or Br atom has its hydride's shift plus that lowering (an atom's from the DFT code's built-in PBE atom)."}, "check_against_measurements": "This reaction counts as unchecked, as the check had too few cases like it. On 36 measured main-group bond enthalpies (nearly all to H, halogens or alkyls, and none of them to Ga or In), ωB97M-V is off by a mean of 10 kJ/mol (3.1%), and passes the marks that were set beforehand.", "check_of_the_search": "Of 139 random reactions that were searched again, with 2.5 times the effort and other random starts, 0 of 263 species and 2 of 32 saddles came out over 4 kJ/mol lower. The largest fall in a barrier was 41 kJ/mol (13%). The reaction enthalpies moved by a mean of 0.1 kJ/mol (0.04%). That leaves out 1 whose repeat hadn't ended.", "products_less_reactants": {"enthalpy_at_298_K_kJ_per_mol": {"ωB97M-V": 256.0, "PBE0-D3(BJ)": 246.2, "r²SCAN-D4": 236.0, "ωB97M(2)": 264.9, "CCSD(T)": 260.7}, "agreement": "The 5 values agree on its sign. They span 29 kJ/mol, or 11% of ωB97M-V's.", "its_parts_kJ_per_mol": {"ωB97M-V electronic energy": 269.2, "spin–orbit shift": -1.0, "PBE0-D3(BJ) zero-point energy": -14.8, "heating to 298 K": 2.5}, "PBE0-D3(BJ)_entropy_at_298_K_J_per_mol_K": 181, "ωB97M-V_Gibbs_energy_at_1_bar_kJ_per_mol": {"298 K": 202, "500 K": 164, "700 K": 127}, "D3(BJ)_dispersion's_part_of_PBE0's_value_kJ_per_mol": 11.5}, "the_broken_bond_in_PBE0-D3(BJ)": {"ligand": "NHMe", "distances_Å": {"Sb–N": 2.032}, "bond_order": 0.83, "relaxed_force_constant_N_per_m": 256, "ligand's_intrinsic_charge_e": -0.36, "ligand's_Bader_charge_e": -0.52, "electronic_energy_to_part_the_unrelaxed_fragments_kJ_per_mol": 280, "their_relaxation_afterwards_kJ_per_mol": {"the rest": -17, "the ligand": -4}}, "ceilings_on_the_rate": {"method": "A rough ceiling, as no path was searched: the equilibrium constant, times the rate at which the two products would rejoin if every collision of hard spheres 5 Å across did so, and at most kT/h. A barrier to rejoining, a change of spin or the need to line up makes the real rate lower, perhaps by powers of ten. It's the forward rate alone, in the high-pressure limit, so a small molecule at a reactor's pressure can be far slower, and a surface far faster. The rates aren't checked against measurements, and an error of 10 kJ/mol changes one 8-fold at 300 °C. The methods share their entropies, whose error can be tenfold too, and isn't in the spread.", "200 °C": {"log10_of_the_rate_per_s": {"ωB97M-V": -8.8, "PBE0-D3(BJ)": -7.7, "r²SCAN-D4": -6.6, "ωB97M(2)": -9.8, "CCSD(T)": -9.3}, "spread_across_methods_in_powers_of_ten": 3.2, "in_ωB97M-V": {"set_by": "the products' parting", "ΔH_kJ_per_mol": 255, "log10_of_the_prefactor_of_exp(−ΔH/RT)_per_s": 19.3}}, "300 °C": {"log10_of_the_rate_per_s": {"ωB97M-V": -3.9, "PBE0-D3(BJ)": -3.0, "r²SCAN-D4": -2.1, "ωB97M(2)": -4.7, "CCSD(T)": -4.3}, "spread_across_methods_in_powers_of_ten": 2.6, "in_ωB97M-V": {"set_by": "the products' parting", "ΔH_kJ_per_mol": 254, "log10_of_the_prefactor_of_exp(−ΔH/RT)_per_s": 19.2}}, "400 °C": {"log10_of_the_rate_per_s": {"ωB97M-V": -0.5, "PBE0-D3(BJ)": 0.3, "r²SCAN-D4": 1.1, "ωB97M(2)": -1.2, "CCSD(T)": -0.8}, "spread_across_methods_in_powers_of_ten": 2.2, "in_ωB97M-V": {"set_by": "the products' parting", "ΔH_kJ_per_mol": 253, "log10_of_the_prefactor_of_exp(−ΔH/RT)_per_s": 19.1}}}, "species": [{"species": "Sb(NHMe)3", "name": "tris(methylamido)antimony", "formula": "C3H12N3Sb", "spin": "singlet", "starts_relaxed": {"by the learned potential": 32, "by DFT, until clearly higher": 3}, "in_PBE0-D3(BJ)": {"bonds_to_the_centre": [{"ligand": "NHMe", "count": 2, "distances_Å": {"Sb–N": 2.022}, "bond_order": 0.86, "relaxed_force_constant_N_per_m": 245, "ligand's_intrinsic_charge_e": -0.37}, {"ligand": "NHMe", "count": 1, "distances_Å": {"Sb–N": 2.032}, "bond_order": 0.83, "relaxed_force_constant_N_per_m": 256, "ligand's_intrinsic_charge_e": -0.36}], "angles_degrees": {"N–Sb–N": [87, 91, 106]}, "centre's_charge_e": {"intrinsic": 1.12, "Bader": 1.59}, "dipole_moment_D": 0.54, "highest_filled_level_eV": -6.11, "orbital_gap_eV": 5.67, "zero_point_energy_kJ_per_mol": 424.9, "entropy_at_298_K_J_per_mol_K": 446, "strongest_harmonic_infrared_bands_[cm⁻¹,km/mol]": [[481, 91], [528, 110], [1112, 256], [2988, 318], [3056, 118]], "atoms_Å": "Sb 0.000 0.000 0.000; C -0.918 -2.767 0.896; N -0.712 -1.388 1.286; H -0.006 -3.378 0.919; H -1.311 -2.792 -0.122; H -1.660 -3.247 1.541; H -0.365 -1.288 2.228; C -2.845 -0.130 -0.971; N -1.473 -0.446 -1.327; H -3.535 -0.619 -1.665; H -3.085 0.942 -0.964; H -3.055 -0.523 0.025; H -1.232 -0.094 -2.244; C 2.670 -1.134 -0.885; N 1.272 -0.982 -1.225; H 3.265 -1.355 -1.776; H 3.055 -0.196 -0.475; H 2.875 -1.919 -0.145; H 0.862 -1.827 -1.599"}}, {"species": "Sb(NHMe)2", "name": "bis(methylamido)antimony", "formula": "C2H8N2Sb", "spin": "doublet", "⟨S²⟩_in_ωB97M-V": 0.754, "starts_relaxed": {"by the learned potential": 32, "by DFT, until clearly higher": 3}, "in_PBE0-D3(BJ)": {"bonds_to_the_centre": [{"ligand": "NHMe", "count": 2, "distances_Å": {"Sb–N": 2.02}, "bond_order": 0.95, "relaxed_force_constant_N_per_m": 250, "ligand's_intrinsic_charge_e": -0.33}], "angles_degrees": {"N–Sb–N": [91]}, "centre's_charge_e": {"intrinsic": 0.66, "Bader": 1.01}, "centre's_intrinsic_spin_population": 0.85, "dipole_moment_D": 0.08, "highest_filled_level_eV": -4.79, "orbital_gap_eV": 2.79, "zero_point_energy_kJ_per_mol": 281.5, "entropy_at_298_K_J_per_mol_K": 383, "strongest_harmonic_infrared_bands_[cm⁻¹,km/mol]": [[447, 138], [594, 73], [1105, 76], [1116, 93], [2997, 217]], "atoms_Å": "Sb 0.000 0.000 0.000; C -1.233 -0.234 -2.783; N -1.394 0.276 -1.436; H -1.532 -1.284 -2.895; H -0.183 -0.155 -3.070; H -1.813 0.362 -3.494; H -2.342 0.206 -1.098; C 1.275 2.168 -1.731; N 1.420 0.841 -1.166; H 1.872 2.267 -2.643; H 1.565 2.973 -1.045; H 0.231 2.326 -2.006; H 2.362 0.640 -0.865"}}, {"species": "NHMe", "name": "methylaminyl radical", "formula": "CH4N", "smiles": "C[NH]", "spin": "doublet", "⟨S²⟩_in_ωB97M-V": 0.754}], "run_times": ["search over shapes, conformers and spins, with the learned potential OrbMol-v2, 3 runs (6 to 19 atoms): 15 to 90 s each on 4 vCPUs (AMD EPYC, Intel Xeon).", "PBE0-D3(BJ) relaxations and vibrations, in the DFT code (19 atoms): 206 s on 8 vCPUs (AMD EPYC).", "single points in four functionals, with PBE0's charges and bond orders, in the DFT code (19 atoms): 81 s on 8 vCPUs (AMD EPYC).", "PBE0-D3(BJ) relaxations and vibrations, in the DFT code, 2 runs (6 to 13 atoms): 23 to 202 s each on 4 vCPUs (AMD EPYC).", "single points in four functionals, with PBE0's charges and bond orders, in the DFT code, 2 runs (6 to 13 atoms): 20 to 79 s each on 4 vCPUs (AMD EPYC).", "PBE0 single points without and with spin–orbit coupling, in the DFT code (19 atoms): 10 s on 8 vCPUs (AMD EPYC).", "CCSD(T) in a triple-zeta basis, and MP2 in a quadruple-zeta one, in the DFT code, 2 runs (13 to 19 atoms): 314 to 326 s each on 16 vCPUs (AMD EPYC).", "PBE0 single points without and with spin–orbit coupling, in the DFT code, 2 runs (6 to 13 atoms): 8 to 26 s each on 4 vCPUs (AMD EPYC).", "CCSD(T) in a triple-zeta basis, and MP2 in a quadruple-zeta one, in the DFT code (6 atoms): 11 s on 4 vCPUs (AMD EPYC).", "PBE0-D3(BJ) single points of the two unrelaxed fragments, in the DFT code (13 atoms): 6 s on 4 vCPUs (AMD EPYC)."]}